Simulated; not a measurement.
{"fragment": "Rh(CH2CHCH2)(CO)2", "formula": "RhC5H5O2", "covered_by": "CH3*, 6 in the cell, or 5.9 a nm²", "face": "RhAl(110)", "about": "Part of a network of reactions for the thermal atomic layer deposition of RhAl on itself. The slab was cut from the crystal at rev-vdW-DF2's lattice (a = 2.990 Å), and is 6.4 Å thick, with its lowest 50% of atoms held and Al and Rh outermost. In rev-vdW-DF2 it had the lowest surface energy of 8 endings of 5 low-index faces that aren't polar, each in its smallest cell, at chemical potentials midway between those of the film's equilibria with its two neighbouring solids. In rev-vdW-DF2's tests of this slab with Cl, CO and an adatom, a finer k-mesh than the energies' moved an energy of adsorption by up to 0.04 eV (2.3%), a wider cell (where the site was the same) by 0.009 eV (0.5%), and more held layers by 0.06 eV (3.7%), where the percentages are of those energies' mean size.", "method": "Plane-wave PAW DFT in our DFT code. rev-vdW-DF2 made the structures and vibrations, from starts that learned potentials proposed, and r²SCAN+rVV10, optB88-vdW and RPBE are single points on those structures. optB88-vdW is close kin to rev-vdW-DF2, so their agreement shows little. RPBE has no dispersion, so it binds large fragments too weakly, to the slab and to each other. A star marks what is adsorbed. Energies are electronic, with no zero-point energy unless they say so. PET-MAD ran with D3 dispersion. The slab is Al32Rh32, with its lowest 32 atoms held, in a cell of 1.01 nm² by 25 Å, with a dipole correction. Its k-mesh is 2×2 shifted for structures and 3×3 for energies, which are extrapolated from a Gaussian smearing of 0.2 eV. Each energy had a search for lower electronic states. rev-vdW-DF2's also tested for a magnet, and the other methods have spin only where it found one. In a bond or a structure the slab's atoms are marked (s) and the layer's (l), and z is from the slab's highest atom under the layer alone. Atoms count as bonded within 1.22 times the sum of their covalent radii plus 0.1 Å, and hollows of different stacking aren't told apart. Wavenumbers are with the slab held still, so by the reduced mass the stretch of a bond to one of its atoms is too low, by up to about half where that atom is much the lighter. The layer is held still too, so the stretch of a heavy atom's bond to one of its light atoms can be several times too low. The layer's copies are spectators, and whatever the equation names is added to them. Every structure has that same count, which stay whole on the slab but are arranged anew, and its energy is taken against the layer alone, as its own search arranged it, which needn't be the lowest way. What is added can squeeze the spectators into the rest of a small cell, which can cost more than on a wide face at this coverage. Only a metal atom that is added, bare or in a complex, may bond to spectators, and not if one of its ligands is their like. Any other bond to one counts as another species, and so as another step. Whether such a layer would form, or last at a process's temperature, isn't tested here.", "the_layer_alone_in_rev-vdW-DF2": {"copies_by_their_bonds": {"C to 1 Rh": 4, "C to 1 Al and 1 Rh": 2}}, "known_errors": ["Against 9 binding energies of H, O and small molecules on Ru, Rh and Ir, derived from measurements, the mean absolute error was 0.33 eV (29% of the mean size) in rev-vdW-DF2, 0.49 (43%) in r²SCAN+rVV10, 0.33 (29%) in optB88-vdW and 0.29 (25%) in RPBE. In rev-vdW-DF2, all of them were too strong. RPBE's error is mostly that of NH₃ and two alkanes, which it binds too weakly or not at all. In rev-vdW-DF2, 7 differences between them of over 0.2 eV (0.61 on average) were 25% off, and 100% had the right sign. So rev-vdW-DF2 missed our pass mark (0.2 eV and 25%, with differences under 50% off and 85% right in sign). Trends between faces are barely tested. No measured case had a halogen, a precursor or a large ligand, or was on Mo or a compound.", "In all 26 whole reactions that were checked against tabulated enthalpies (of metal halides, carbonyls and RuO₄), all four methods put the way from the gaseous precursor to the film too far uphill, by a mean 1.6 to 1.9 eV a molecule (47% to 57% of the mean size). Their spread doesn't show this error, and how it's shared among the steps is unknown.", "That check is of clean faces. Among spectators only two values were checked, water's binding among O on Ru and CO's barrier to burning among O on Rh (with 0.44 of a layer, against the measured 0.5), and the mean absolute error was 0.18 eV (20% of the mean size) in rev-vdW-DF2, 0.33 (37%) in r²SCAN+rVV10, 0.18 (21%) in optB88-vdW and 0.27 (30%) in RPBE. These are too few for a pass.", "A lower arrangement may exist. A fragment that is no step's reactant has seldom had such a start.", "Of 161 random states and tops on covered faces, a search twice as long from another seed found one lower by over 0.1 eV for 29 (18%), by 1.12 eV at most, and only a higher one for 25. It found one for 1 of the 2 that had none.", "In 14 random cases with no spin in the narrower cells, VASP's r²SCAN+rVV10 gave the saddles' heights over their two ends within 0.008 eV of this program's on average (1.0% of their mean size), and 0.04 eV at worst."], "search": "The learned potential PET-MAD relaxed 56 starts, and then 32 changes to the lowest. The starts brought the free molecule down onto the layer or into a hole in it, or took its poses from the clean face, so a lower form may lie behind a barrier. Another learned potential relaxed the lowest again. DFT relaxed 5 of the proposed structures.", "reaction": "Rh(CH2CHCH2)(CO)2(g) → Rh(CH2CHCH2)(CO)2*", "its_energy_eV": {"covered": {"rev-vdW-DF2": -2.17, "r²SCAN+rVV10": -2.67, "optB88-vdW": -2.11, "RPBE": 0.21, "range": "2.88 eV, 161% of their mean size (0.56 eV without RPBE)", "signs": "differ, but only by RPBE's"}, "clean": {"rev-vdW-DF2": -2.96, "r²SCAN+rVV10": -3.33, "optB88-vdW": -2.89, "RPBE": -1.47}}, "rise_from_the_clean_face_eV": {"rev-vdW-DF2": 0.79, "r²SCAN+rVV10": 0.66, "optB88-vdW": 0.79, "RPBE": 1.68, "range": "1.02 eV, 104% of their mean size (0.13 eV without RPBE)", "signs": "agree"}, "entrance": "PET-MAD pressed the molecule through the layer onto the slab and lifted it off in several ways, and DFT relaxed only the highest point of the lowest one or two, with the height of its centre held and springs that keep its bonds from stretching far, which can raise it. A point whose layer then moved by over 0.8 Å is passed over, so the easiest way in may be lower. It lay 3.4 Å from the slab, and at -0.17 eV against the free molecule in rev-vdW-DF2. So no clear barrier over the gas was seen, but the potential may hide one further in. The layer moved by up to 0.6 Å in that relaxation, so a point further in may lie higher.", "in_rev-vdW-DF2": {"bonded": "Rh to 1 Al and 2 Rh; C to 1 Rh (×2)", "bonded_on_the_clean_face": "Rh to 1 Al and 2 Rh; C to 1 Rh (×2)", "bonds_to_the_slab_Å": {"Rh1–Al(s)": [2.48], "Rh1–Rh(s)": [2.8, 2.87], "C10–Rh(s)": [1.98], "C12–Rh(s)": [1.96]}, "own_bonds_Å": {"Rh1–C2": 2.23, "Rh1–C5": 2.17, "C2–C5": 1.41, "Rh1–C7": 2.22, "C5–C7": 1.41, "Rh1–C10": 2.06, "C10–O11": 1.19, "Rh1–C12": 2.07, "C12–O13": 1.19}, "bader_charge_e": -0.73, "bader_charges_e": {"Rh1": 0.0, "C2": -0.12, "C5": -0.06, "C7": -0.11, "C10": 0.77, "O11": -1.13, "C12": 0.78, "O13": -1.12}, "work_function_eV": {"the_layer_alone": 4.5, "with_it": 4.22}, "wavenumbers_cm-1": "81 91 107 119 126 143 164 179 234 262 303 341 375 378 387 428 447 453 471 505 733 749 897 906 928 960 1011 1213 1223 1385 1462 1502 1749 1771 3044 3050 3076 3135 3141", "to_the_nearest_spectators_Å": ["H8–H(l) 2.01", "H6–H(l) 2.06", "H4–H(l) 2.07"], "structure_Å": "Rh1 0.00 0.00 2.21; C2 0.20 -1.52 3.83; H3 -0.66 -1.27 4.46; H4 0.31 -2.57 3.58; C5 1.33 -0.68 3.79; H6 2.28 -1.06 3.42; C7 1.16 0.71 3.97; H8 2.02 1.38 3.84; H9 0.35 1.10 4.58; C10 -0.50 1.99 1.98; O11 -0.85 2.73 2.83; C12 -1.95 -0.67 2.07; O13 -2.63 -0.76 3.04; Al(s) 0.89 -0.72 0.02; Rh(s) -0.20 1.76 0.04; Rh(s) -1.80 -0.75 0.11; H(l) 2.47 2.24 2.09; H(l) 2.14 -2.87 2.45; H(l) -0.83 -3.52 2.13"}, "run_times": ["a search for a fragment's layers with the learned potential PET-MAD (120 atoms): 3,419 s on 16 vCPUs (AMD EPYC).", "anneals by molecular dynamics, and relaxations with a learned potential, and not DFT (88 atoms): 93 s on one shared H100.", "relaxations with a learned potential, and not DFT, 2 runs (88 to 101 atoms): 2 to 4 s each on one shared H100.", "rev-vdW-DF2 relaxation of a slab in our DFT code, 10 runs (88 to 101 atoms): 94 to 323 s each on 16 vCPUs (AMD EPYC, Intel Xeon).", "rev-vdW-DF2 single point on a slab in our DFT code, with a search for lower electronic states, 5 runs (88 to 101 atoms): 44 to 302 s each on 16 vCPUs (Intel Xeon).", "a search for a fragment's poses with the learned potential PET-MAD (77 atoms): 790 s on 16 vCPUs (AMD EPYC).", "a search for a fragment's poses among spectators with the learned potential PET-MAD (101 atoms): 1,220 s on 16 vCPUs (Intel Xeon).", "r²SCAN+rVV10 single point on a slab in our DFT code, with a search for lower electronic states, 3 runs (88 to 101 atoms): 79 to 446 s each on 16 vCPUs (AMD EPYC, Intel Xeon).", "optB88-vdW single point on a slab in our DFT code, with a search for lower electronic states, 3 runs (88 to 101 atoms): 33 to 56 s each on 16 vCPUs (AMD EPYC, Intel Xeon).", "RPBE single point on a slab in our DFT code, with a search for lower electronic states, 3 runs (88 to 101 atoms): 40 to 63 s each on 16 vCPUs (Intel Xeon).", "rev-vdW-DF2 force constants of an adsorbate by finite differences in our DFT code, 3 runs (101 atoms): 336 to 388 s each on 16 vCPUs (AMD EPYC, Intel Xeon).", "rev-vdW-DF2 relaxation with a molecule's height held in our DFT code, with the learned potential PET-MAD choosing the steps (101 atoms): 213 s on 16 vCPUs (AMD EPYC)."]}